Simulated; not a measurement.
{"formula": "SrTiO3", "space_group": "I4/mcm", "property": "electronic permittivity and Born charges", "method": {"name": "HSE06 perturbation theory, with the ions held, on the structure from r²SCAN", "program": "dft", "known_error": "In our tests of HSE06 on 19 crystals without moments, the electronic permittivity was typically 2% from the measured one, and at worst 35% too low."}, "notes": ["The indices and the reflectance, at normal incidence, hold well below the gap and above the vibrations, and the polarisability is by Clausius and Mossotti's relation. A single permittivity is a mean over directions, and the single index and the reflectance follow from the mean electronic permittivity. The principal indices are listed lowest first, and the birefringence is their spread.", "Tensors have x along a and y in the plane of a and b, and a Born tensor is that of the atom at its site's listed position, with a row for each direction of the field. An element's sites are numbered in the structure's order.", "The remaining notes are on the crystal's structure and ground state.", "The gap in r²SCAN is typically 20 to 30% too narrow, by our tests."], "caution": "Some of these results are doubtful; see the notes after them.", "structure": {"cell": {"a": 5.518, "c": 7.827}, "sites": [["Sr", "4b", 0, 0.5, 0.25], ["Ti", "4c", 0, 0, 0], ["O", "4a", 0, 0, 0.25], ["O", "8h", 0.2333, 0.7333, 0]], "relaxed_in": "r²SCAN", "starting_structure": "a calculated one from the Open Quantum Materials Database"}, "values": {"electronic_permittivity": 5.08, "refractive_index": 2.25, "principal_refractive_indices": [2.254, 2.254, 2.257], "birefringence": 0.003, "reflectance_below_the_gap": 0.149, "electronic_polarisability_Å3_per_formula_unit": 8.2, "electronic_permittivity_tensor": [[5.08, 0, 0], [0, 5.08, 0], [0, 0, 5.09]], "born_charges_e": [{"site": "Sr", "mean": 2.52, "tensor": [[2.51, 0, 0], [0, 2.51, 0], [0, 0, 2.54]]}, {"site": "Ti", "mean": 6.87, "tensor": [[6.87, -0.2, 0], [0.2, 6.87, 0], [0, 0, 6.87]]}, {"site": "O1", "mean": -3.13, "tensor": [[-1.94, 0, 0], [0, -1.94, 0], [0, 0, -5.51]]}, {"site": "O2", "mean": -3.13, "tensor": [[-3.72, 1.78, 0], [1.78, -3.72, 0], [0, 0, -1.95]]}]}, "measured": ["The measured electronic permittivity is 5.1, for light of 0.9 eV, at 300 K, by ellipsometry, on a single crystal, for the crystal whose published structure has space group Pm-3m (Rössle et al., arXiv:1309.1245, 2013).", "The measured refractive index is 2.264, for light of 2,000 nm, by minimum deviation in a prism, on a single crystal, for the crystal whose published structure has space group Pm-3m (Bond, Journal of Applied Physics, 1965).", "An index that is measured with visible or near-infrared light lies above its long-wavelength limit, and the more so the nearer the light is to the gap.", "Measured on SrTiO3 (Pm-3m): electronic permittivity 6.2 (square of refractive index).", "Measured on SrTiO3 (Pm-3m): electronic permittivity 5.8 (powder, infrared reflectivity fit).", "Measured on SrTiO3 (Pm-3m): electronic permittivity 6.1 (from refractive index squared).", "Measured on SrTiO3 (Pm-3m): refractive index 2.49 (average index, visible).", "Measured on SrTiO3 (cubic, Pm-3m): refractive index 2.4082 (at 589 nm).", "Measured on SrTiO3 (Pm-3m): refractive index 2.49.", "Measured on SrTiO3 (phase not stated): size of the birefringence 0.0024 (single crystal, fully 18O-substituted, approximate low-temperature maximum, under 1.40 kV/cm along [110], rotating analyzer)."], "ground_state": {"method": "r²SCAN", "program": "dft", "energy_above_hull_meV_per_atom": 0, "magnetic_order": "none"}, "notes_on_the_results": {"notes": ["The structure's stability wasn't tested in HSE06. In r²SCAN a vibration at Γ is imaginary, at 88i cm⁻¹.", "The remaining notes are on the crystal's structure and ground state.", "The crystal's relaxation began in space group Cmcm with 20 atoms in the primitive cell, and ended within 0.03 Å of the higher symmetry of space group I4/mcm."]}, "run_times": {"this_property": ["HSE06 single point (10 atoms, 75 k-points): 8 s on 16 vCPUs (AMD EPYC).", "HSE06 DFPT permittivity and Born charges with their ground state (10 atoms, 75 k-points, 144-point k-mesh for the field's response in a reduced basis, 576-point k-mesh for the sum of the electric susceptibility, 3×3×3 k-mesh for the exact exchange in that response): 14 min on 32 vCPUs (AMD EPYC).", "Together these used 7.5 vCPU-hours."]}}